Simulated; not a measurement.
{"formula": "Te2Se", "space_group": "R3m", "property": "one free layer's structure and bands, and the energy to peel it off the crystal", "method": {"name": "r²SCAN+rVV10", "program": "dft", "known_error": "In our tests its exfoliation energies lay within the wide scatter of measurements for three crystals and 35% under the one measurement for a fourth, the gaps of 11 monolayers were on average a fifth narrower than tunnelling spectra give on a substrate (which itself narrows them), and the ionisation energies of three dichalcogenides were within 0.15 eV of the usual values on a substrate, so that with the narrow gaps their affinities came out 0.4 to 0.6 eV too large, while wide-gap BN's ionisation energy was 1.5 eV too small."}, "notes": ["A layer's two faces differ, and the crystal's layers all point one way, so the free layer's energy includes that of the field across it, which the crystal lacks.", "The layer is polar, so its ionisation energies and affinities are for its lower face and then its upper one, by the heights in its structure.", "The layer's values leave out spin–orbit coupling, which can narrow a gap by several tenths of an eV, and move its edges, where they have Te states.", "The shortest contact between the crystal's layers is Te–Se.", "The layer was relaxed with about 14 Å of vacuum between its images, keeping its symmetry, and wasn't tested for distortions or unstable vibrations. Its cell is converged to about 0.3% by its stress, with any steps made between relaxations in fixed cells.", "The space group and the ground state are the bulk crystal's, as are the sizes of the errors in the later notes, though their warnings about the method hold for the layer too.", "The remaining notes are on the crystal's structure and ground state.", "Without spin–orbit coupling, a narrow gap in r²SCAN+rVV10 of a compound of Sb, Te, Hg or Tl can be too wide as well as too narrow.", "With spin–orbit coupling a gap in r²SCAN+rVV10 is usually too narrow, so it needn't be nearer the real one than the gap without."], "caution": "Some of these results are doubtful; see the notes after them.", "structure": {"free_layer": {"layer_group_in_its_standard_setting": "p3m1", "cell": {"a": 4.058, "b": 4.058, "gamma": 120.0}, "columns": ["element", "x", "y", "height_Å"], "atoms": [["Te", 0.3333, 0.6667, -0.148], ["Te", 0.0, 0.0, 1.727], ["Se", 0.6667, 0.3333, -1.727]], "relaxed_in": "r²SCAN+rVV10"}, "bulk_crystal": {"cell": {"a": 4.064, "c": 19.471}, "sites": [["Te", "3a", 0, 0, 0], ["Te", "3a", 0, 0, 0.237], ["Se", "3a", 0, 0, 0.4878]], "relaxed_in": "r²SCAN+rVV10", "starting_structure": "a calculated one from the Open Quantum Materials Database"}}, "values": {"exfoliation_energy_meV_per_Å2": 20.6, "exfoliation_energy_meV_per_atom": 98, "exfoliation_energy_from_a_better_stacking_meV_per_Å2": 22.5, "layer_band_gap_eV": 0.93, "layer_gap_is_direct": false, "layer_least_direct_gap_eV": 1.19, "layer_valence_top_at": "a point 0.3 of the way from Γ to K", "layer_conduction_bottom_at": "Γ", "layer_ionisation_energy_eV": [5.84, 5.24], "layer_electron_affinity_eV": [4.91, 4.31], "layer_step_in_vacuum_level_eV": 0.61, "layer_magnetic_order": "none", "layer_thickness_between_outermost_nuclei_Å": 3.45, "layer_strain_when_freed_percent": -0.2, "layer_spacing_in_the_crystal_Å": 6.49, "shortest_contact_between_layers_Å": 3.82}, "ground_state": {"method": "r²SCAN+rVV10", "program": "dft", "energy_above_hull_meV_per_atom": 61, "magnetic_order": "none"}, "notes_on_the_results": {"notes": ["By an estimate from runs of rigid layers, the crystal would gain 1.9 meV/Å² by sliding its layers to another stacking.", "Where the edges lie is less sure than the gap, since other valleys may come close.", "The layer's gap in HSE06 isn't given, since that is set up only for a layer with a gap of its own whose two faces' vacuum levels differ by under 0.5 eV.", "In the DFT code's r²SCAN+rVV10, with no dipole correction, the layer's gap is 0.67 eV with spin–orbit coupling and 0.93 eV without. Without the dipole correction, the field of the layer's images can move both these results, so neither can be set against the 0.93 eV that it has with that correction.", "The gap with spin–orbit coupling isn't given as a value, since its run lacks a dipole correction.", "The remaining notes are on the crystal's structure and ground state.", "The crystal lies 61 meV per atom above another structure of this formula, one from our own calculations in space group C2, whose strongest bonds, judged by their lengths, form chains."]}, "run_times": {"this_property": ["r²SCAN+rVV10 single point, 8 runs (3 atoms): from 6 s to 11 s (both of those: 384 k-points) on 4 vCPUs (AMD EPYC), summing to 67 s.", "r²SCAN+rVV10 relaxation in a fixed cell, 3 runs (3 atoms, 64 k-points, cell with vacuum): from 7 s to 9 s (both of those: 4 steps) on 4 vCPUs (AMD EPYC), summing to 25 s.", "r²SCAN+rVV10 single point with band energies, 6 runs (3 atoms, 64 k-points, cell with vacuum): from 8 s (bands at 23 k-points) to 15 s (bands at 72 k-points) on 4 vCPUs (AMD EPYC), summing to 69 s.", "r²SCAN+rVV10+SOC single point with band energies (3 atoms, 72 k-points, bands at 12 k-points, cell with vacuum): 25 s on 4 vCPUs (AMD EPYC).", "r²SCAN+rVV10+SOC single point with band energies (3 atoms, 72 k-points, with a search for the band edges over many further k-points, cell with vacuum): 9 s on 16 vCPUs (AMD EPYC).", "Together these used 15 vCPU-minutes."]}}